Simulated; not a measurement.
{"series": "Knocking Hf, kicked with any ligands of its own, off a rearranged form of bare monoclinic HfO₂(001), along the normal, after a modification (added HCl)", "what_changes": "the coverage, and with it the site", "about": "These values are gathered from the members' own records, and the series may have further members that aren't given here. A pair of members is compared in the methods that have both. The methods disagree on it if two put it in opposite orders, each by more than any stated margin, and it's otherwise too close to tell if one is within that margin. Signs are counted likewise. A percentage is null where the mean size is within the margin. Agreement between methods doesn't show that they're right.", "quantities": [{"quantity": "the least kick that takes it off, in eV", "methods_and_checks": ["Molecular dynamics in r²SCAN in VASP, on few k-points, with each threshold found to within 3%. Where surfaces are compared, each has one site, chosen for its few bonds to the host, and beside a foreign atom if any is. It needn't be the easiest site. A group's atoms all get the same velocity, and the threshold for a recoil of just one of them could be quite different. A sample was searched again in other functionals. Three thresholds in r²SCAN were checked against electron-beam damage. A threshold's largest part is the energy to free an atom, which was checked by 24 elements' cohesive energies, without zero-point or spin–orbit terms. In r²SCAN those are a mean of 0.36 eV (6%) off, and the differences between elements 0.51 eV (25%), of which 94% have the right sign. The three thresholds meet the marks that were set beforehand, and those differences miss theirs, of 20%. Neither check has a surface of this sort, so it's unchecked."], "members": [{"member": "none: Hf from atom 84, with 5 bonds to O", "note": "HfO₂ leaves. Its own record lists doubts.", "r²SCAN": 14.4}, {"member": "1 in the cell, or 0.9 per nm²: Hf from atom 84, with 6 bonds to Cl and O", "note": "HfClO₂ leaves. Its own record lists doubts.", "r²SCAN": 17.1}, {"member": "3 in the cell, or 2.8 per nm²: HfCl from atom 86, with 5 bonds to O", "note": "HfClO(OH) leaves. Its own record lists doubts.", "r²SCAN": 17.6}, {"member": "6 in the cell, or 5.7 per nm²: HfCl from atom 78, with 6 bonds to Cl and O", "note": "HfCl₂(OH)₂ leaves. Its own record lists doubts.", "r²SCAN": 15.0}, {"member": "12 in the cell, or 11.4 per nm²: HfCl₃(OH₂) from atom 54, with 2 bonds to Cl", "note": "HfCl₄(OH₂) leaves. Its own record lists doubts.", "r²SCAN": 2.4}]}, {"quantity": "the frozen removal energy, in eV", "methods_and_checks": ["In VASP, on few k-points. The energy to take the kicked atoms far away with every atom frozen, theirs and the slab's, as single points on the r²SCAN structure. The slab and the free atoms are each neutral, and each the lowest that a few starting spins led to. The other methods start from r²SCAN's electronic states, and only rVV10 has long-range dispersion. Nothing relaxes, so it's more than a desorption energy. It can't be measured."], "members": [{"member": "none: Hf from atom 84, with 5 bonds to O", "note": "Its own record lists doubts.", "r²SCAN": 23.26, "r²SCAN+rVV10": 23.56, "PBEsol": 23.49, "RPBE": 21.19, "HSE06": 23.26}, {"member": "1 in the cell, or 0.9 per nm²: Hf from atom 84, with 6 bonds to Cl and O", "note": "Its own record lists doubts.", "r²SCAN": 24.25, "r²SCAN+rVV10": 24.56, "PBEsol": 24.41, "RPBE": 22.04, "HSE06": 24.31}, {"member": "3 in the cell, or 2.8 per nm²: HfCl from atom 86, with 5 bonds to O", "note": "Its own record lists doubts.", "r²SCAN": 19.72, "r²SCAN+rVV10": 20.17, "PBEsol": 19.79, "RPBE": 17.3, "HSE06": 19.63}, {"member": "6 in the cell, or 5.7 per nm²: HfCl from atom 78, with 6 bonds to Cl and O", "note": "Its own record lists doubts.", "r²SCAN": 20.43, "r²SCAN+rVV10": 20.93, "PBEsol": 20.04, "RPBE": 17.54, "HSE06": 20.51}, {"member": "12 in the cell, or 11.4 per nm²: HfCl₃(OH₂) from atom 54, with 2 bonds to Cl", "note": "Its own record lists doubts.", "r²SCAN": 6.64, "r²SCAN+rVV10": 7.17, "PBEsol": 6.46, "RPBE": 5.23, "HSE06": 6.48}], "agreement": {"margin": 0.1, "all methods": {"on_each_member's_sign": {"agree": 5, "disagree": 0}, "on_each_pair's_order": {"agree": 10, "disagree": 0}}, "r²SCAN+rVV10 against r²SCAN": {"on_each_member's_sign": {"agree": 5, "disagree": 0}, "on_each_pair's_order": {"agree": 10, "disagree": 0}, "mean_difference": 0.418, "mean_absolute_difference_as_percent_of_the_mean_size": 2.2, "mean_absolute_difference_in_changes_between_members_as_percent_of_their_mean_size": 1.7}, "PBEsol against r²SCAN": {"on_each_member's_sign": {"agree": 5, "disagree": 0}, "on_each_pair's_order": {"agree": 10, "disagree": 0}, "mean_difference": -0.022, "mean_absolute_difference_as_percent_of_the_mean_size": 1.1, "mean_absolute_difference_in_changes_between_members_as_percent_of_their_mean_size": 4.1}, "RPBE against r²SCAN": {"on_each_member's_sign": {"agree": 5, "disagree": 0}, "on_each_pair's_order": {"agree": 10, "disagree": 0}, "mean_difference": -2.2, "mean_absolute_difference_as_percent_of_the_mean_size": 11.7, "mean_absolute_difference_in_changes_between_members_as_percent_of_their_mean_size": 8.5}, "HSE06 against r²SCAN": {"on_each_member's_sign": {"agree": 5, "disagree": 0}, "on_each_pair's_order": {"agree": 10, "disagree": 0}, "mean_difference": -0.022, "mean_absolute_difference_as_percent_of_the_mean_size": 0.4, "mean_absolute_difference_in_changes_between_members_as_percent_of_their_mean_size": 1.6}}}]}